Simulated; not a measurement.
{"formula": "ZnSiO3", "space_group": "R-3", "property": "Seebeck coefficient against doping and temperature", "of": {"carriers": "electrons"}, "method": {"name": "Boltzmann equation at a constant relaxation time, on HSE06's bands with spin–orbit coupling, as our own script fitted them to its levels and r²SCAN's", "program": "The DFT code and BoltzTraP2 26.3.1"}, "notes": ["BoltzTraP2 interpolated the bands from 385 k-points that symmetry leaves distinct, and misses further points near the edges by about 2 meV.", "Each mass is that of one parabolic band with as many electrons and the same conductivity or Seebeck coefficient.", "The values without an axis are for grains of all orientations side by side.", "While one sign of carrier conducts, the coefficient depends on how the relaxation time changes with energy, and not on its length. The second set of values has scattering in proportion to the density of states, which in doped crystals missed measurements by more, nearly always falling short, and sometimes had the wrong sign.", "The highest power factor is sought among the dopings of 10¹⁷ to 10²¹ per cm³ that give the coefficient the carriers' own sign, and leave the Fermi level within 0.5 eV of the gap.", "Doping only moves the Fermi level in the static crystal's bands, which is crude at 10²¹ per cm³. Phonon drag and polarons are left out, and whether the crystal can be so doped or so heated isn't calculated.", "The remaining notes are on the crystal's structure and ground state.", "The gap in r²SCAN is typically 20 to 30% too narrow, by our tests."], "caution": "Some of these results are doubtful; see the notes after them.", "values": {"net_doping_per_cm3": [1e+18, 1e+19, 1e+20, 1e+21], "seebeck_coefficient_microvolt_per_K": {"300 K": [-364, -177, -51, null], "600 K": [-454, -260, -97, null], "900 K": [-508, -312, -135, null]}, "seebeck_coefficient_with_scattering_by_density_of_states_microvolt_per_K": {"300 K": [-314, -137, -31, null], "600 K": [-405, -214, -64, null], "900 K": [-457, -263, -94, null]}, "seebeck_coefficient_by_axis_microvolt_per_K": {"a": {"300 K": [-364, -177, -51, null], "600 K": [-454, -260, -97, null], "900 K": [-508, -312, -135, null]}, "c": {"300 K": [-364, -178, -52, null], "600 K": [-454, -261, -98, null], "900 K": [-508, -312, -136, null]}}, "conductivity_over_relaxation_time_1e18_per_ohm_m_s": {"300 K": [0.076, 0.75, 7.1, null], "600 K": [0.074, 0.74, 7.0, null], "900 K": [0.072, 0.72, 6.9, null]}, "conductivity_over_relaxation_time_by_axis_1e18_per_ohm_m_s": {"a": {"300 K": [0.071, 0.71, 6.6, null], "600 K": [0.069, 0.69, 6.5, null], "900 K": [0.067, 0.67, 6.4, null]}, "c": {"300 K": [0.086, 0.85, 8.1, null], "600 K": [0.084, 0.83, 8.0, null], "900 K": [0.081, 0.81, 7.8, null]}}, "fermi_level_above_the_conduction_band_bottom_eV": {"300 K": [-0.04, 0.03, 0.21, null], "600 K": [-0.14, -0.01, 0.19, null], "900 K": [-0.26, -0.08, 0.17, null]}, "conductivity_mass_in_electron_masses": {"300 K": [0.37, 0.37, 0.4, null], "600 K": [0.38, 0.38, 0.4, null], "900 K": [0.39, 0.39, 0.41, null]}, "seebeck_mass_in_electron_masses": {"300 K": [0.36, 0.37, 0.37, null], "600 K": [0.37, 0.37, 0.38, null], "900 K": [0.37, 0.37, 0.38, null]}, "highest_power_factor_over_relaxation_time_1e10_W_per_m_K2_s": {"300 K": 2.5, "600 K": 7.0, "900 K": 13}, "doping_at_that_power_factor_per_cm3": {"300 K": 2e+19, "600 K": 5e+19, "900 K": 1e+20}, "seebeck_coefficient_at_that_power_factor_microvolt_per_K": {"300 K": -130, "600 K": -134, "900 K": -135}, "gap_of_these_bands_eV": 5.95}, "structure": {"cell": {"a": 4.748, "c": 13.774}, "sites": [["Zn", "6c", 0, 0, 0.132], ["Si", "6c", 0, 0, 0.3397], ["O", "18f", 0.0091, 0.3816, 0.9281]], "relaxed_in": "r²SCAN", "starting_structure": "a calculated one from the Open Quantum Materials Database"}, "ground_state": {"method": "r²SCAN", "program": "dft", "energy_above_hull_meV_per_atom": 115, "magnetic_order": "none"}, "notes_on_the_results": {"notes": ["The bands are r²SCAN's, corrected by a fit to HSE06's own levels at 59 k-points. Near the edges the fit misses a point that is left out of it by about 5 meV, on average.", "The bands have a gap of 5.95 eV, against a gap of 4.72 eV in r²SCAN with spin–orbit coupling.", "Within 0.3 eV of their bottom, the conduction bands have minima at Γ (one valley).", "A null Seebeck coefficient at one doping is where the Fermi level would lie over 0.5 eV beyond the gap, which wasn't calculated.", "The remaining notes are on the crystal's structure and ground state.", "Another structure of this formula, a measured one (COD 2106565) in space group C2/c, lies 88 meV per atom below the crystal."], "on_the_method": {"known_error": "In our only tests with gaps over 1 eV in r²SCAN, on three oxides and TiCoSb, whose gaps reach 2.2 eV, it fell short of all 14 measured coefficients, typically by a third."}}, "run_times": {"this_property": ["r²SCAN+SOC single point with band energies, 6 runs (10 atoms, 100 k-points): from 7 s (bands at 14 k-points) to 19 s (bands at 148 k-points) on 16 vCPUs (AMD EPYC), summing to 77 s.", "Gaussian-process model of a hybrid's correction to the bands, 3 runs: 2 s each on 4 vCPUs (Intel Xeon), summing to 6 s.", "HSE06+SOC single point with band energies, 2 runs (10 atoms, 4×4×4 k-mesh, light settings): 45 s (bands at 25 k-points) and 60 s (bands at 20 k-points) on 16 vCPUs (AMD EPYC).", "BoltzTraP2, band interpolation and Boltzmann transport (10 atoms, 8 bands, 385 irreducible k-points): 9 s on 4 vCPUs (Intel Xeon).", "BoltzTraP2, band interpolation and search for valleys (10 atoms, 8 bands, 385 irreducible k-points): 6 s on 4 vCPUs (Intel Xeon).", "Together these used 50 vCPU-minutes."]}}